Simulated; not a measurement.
{"formula": "Ba3InNb2O9", "space_group": "P-3m1", "property": "Bader charges", "method": {"name": "r²SCAN, with Bader's analysis of the density", "program": "our DFT code", "known_error": "In our tests on over 100 crystals, our DFT code's and VASP's mean charges of an element differed by 0.01 e in the median, and by about 0.3 e at most, in perchlorates, where our DFT code's match a calculation with all the electrons."}, "notes": ["A Bader charge is not an oxidation state: in a salt it's usually smaller, and in an alloy it also counts how the atoms share the space.", "Our own script averages the atoms' charges, and gives any maximum of the density on a bond between two like atoms of a non-metal or metalloid to those atoms.", "Electrons between the atoms, as in an electride, count as an atom's unless the density has a maximum there.", "The remaining notes are on the crystal's structure and ground state.", "Without a U, r²SCAN can turn an insulating oxide or halide with moments into a metal.", "r²SCAN can give a metal moments that are too large, or that the real one lacks, and can choose the wrong order."], "caution": "The crystal's structure or ground state is in some doubt; see the notes after the results.", "values": {"mean_charges_e": {"Ba": 1.58, "In": 1.98, "Nb": 2.66, "O": -1.34}, "mean_basin_volumes_Å3": {"Ba": 21.8, "In": 11.0, "Nb": 9.4, "O": 13.0}}, "structure": {"cell": {"a": 5.853, "c": 7.169}, "sites": [["Ba", "1a", 0, 0, 0], ["Ba", "2d", "1/3", "2/3", 0.3374], ["In", "1b", 0, 0, 0.5], ["Nb", "2d", "1/3", "2/3", 0.8354], ["O", "3e", 0.5, 0, 0], ["O", "6i", 0.1725, 0.8275, 0.6761]], "relaxed_in": "r²SCAN", "starting_structure": "a calculated one from the Alexandria database"}, "ground_state": {"method": "r²SCAN", "program": "our DFT code", "energy_above_hull_meV_per_atom": 50, "magnetic_order": "antiferromagnetic", "kind_of_order_is_decided_in_this_method": false}, "notes_on_the_results": {"notes": ["The remaining notes are on the crystal's structure and ground state.", "The magnetic order is undecided, since the lowest states are too close to rank with confidence.", "The Nb ions lie on a symmetry axis and, by a rough count from the net moment, may have their d level partly filled, and no run started from a Jahn–Teller distortion that alternates from ion to ion. So r²SCAN could have missed a gap that needs such a distortion, or an order of the orbitals or charges.", "The ground state's Fermi level lies about 0.3 eV above a gap of about 3.2 eV, with 2 electrons between them for every 30 atoms."]}, "run_times": {"this_property": ["Our DFT code, r²SCAN single point with Bader charges (30 atoms, 243 k-points, spin-polarised): 33 s on 16 vCPUs (AMD EPYC)."]}}